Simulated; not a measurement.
{"reaction": "[Zr(OH)₄(H₂O)₂] + HF ⇌ [ZrF(OH)₃(H₂O)₂] + H₂O", "what": "Exchange of hydroxide, oxide or water for HF, to give Zr(IV) with 1 × fluoride, at a net charge of 0", "ligand": {"name": "fluoride", "as_a_neutral_molecule": "HF", "SMILES_without_its_movable_protons,_and_with_its_donors_numbered": "[F-:1]"}, "about": "An equilibrium in water at 25 °C and infinite dilution, of the sort that decides what wet etches, cleans and polishes dissolve and keep in solution. A complex here has one central atom, and is given in its lowest form found, with whatever number of bound waters that has. Ions and ligands are crossed to fill series, so many of these species would really precipitate, polymerise or react further, or form too slowly to be seen, and none of that is considered.", "series": ["Exchange of hydroxide, oxide or water for HF, to give M(IV) with 1 × fluoride, at a net charge of 0", "Exchange of hydroxide, oxide or water for L, with a charge of 0, to give Zr(IV) with 1 × L, at a net charge of 0", "Exchange of hydroxide, oxide or water for HF, to give Zr(IV) with n × fluoride, at a net charge of 0", "Exchange of hydroxide, oxide or water for HF, to give Zr(IV) with 1 × fluoride, at a net charge of q"], "method": {"solvent": "There are two models of the water, both inside a continuum. The fuller one gives each solute 12 explicit outer waters, beyond any that are bound to its centre. The other has no outer waters. The continuum has no hydrogen bonds, and hydrates small or highly charged ions too weakly, so without outer waters a reaction that neutralises charge is often too favourable by many powers of ten.", "structures": "The learned potential OrbMol-v2, with a cheap continuum and corrections from DFT, searched the number of bound waters, the donors, the protons' places, the shape and the conformation. The lowest forms were then relaxed in B3LYP-D4 by PySCF, in C-PCM water with SMD's radii, with def2-SVP on H to F, def2-TZVP on heavier atoms (less the main groups' f functions), and diffuse functions on N, chalcogens and halogens. They were ranked by their free energy in ωB97M-V, the main method, less 8 kJ/mol for each bound water, which is our estimate of its gain from outer waters. The lowest was given outer waters, as were any close second and any likely form with one or two more bound waters, which may last only among outer ones. The lowest of those was then taken, by that method and the potential's vibrations, or by DFT's own where those were in doubt. It's used in every method. The model with no outer waters uses the form from which that cluster was begun, which needn't be its own lowest. Except under its clusters, a species is described below as it is with no outer waters.", "outer_waters": "The learned potential searched about 250 arrangements of the outer waters on that form, and B3LYP-D4 relaxed the whole of the likeliest cluster in which the solute keeps its protons and ligands. Its vibrations are from one-sided differences of DFT's forces, less the potential's estimate of their anharmonic error. A solute X has the chemical potential of X(H₂O)₁₂, less that of (H₂O)₁₂ at a twelfth of the liquid's concentration. One minimum so stands for the liquid's many arrangements. Bound waters may come off as it relaxes, which leaves more than 12 outer ones, and those further ones are subtracted at water's own chemical potential. The solute's conformation isn't searched again among the waters, so it may keep an inner hydrogen bond that they would really open. A free ligand, or an ion with only water's ligands, usually has the mean of two or three independent searches. Any CCSD(T) value with outer waters is ωB97M-V's, plus what CCSD(T) changes in the reaction without them, in which each proton is for this counted as H₃O⁺ less H₂O. There is none if a species has another form among the waters.", "free_energies": "All methods share the terms for nuclear motion: a rigid rotor with B3LYP-D4's unscaled harmonic vibrations, from differences of its forces, with Grimme's free-rotor entropy for modes under about 100 cm⁻¹. Small imaginary wavenumbers, which waters' nearly free turns often give, count as real. The terms include the spin's multiplicity and the symmetry number, which for a complex and its clusters is that of its donors on the nearest ideal polyhedron, halved if it's chiral and its ligand isn't. A linear complex has the whole molecule's, if that is larger. Other forms, conformers and orbital degeneracy aren't counted. Solutes are at 1 mol/L, and water is the pure liquid.", "stand_ins": "So it searched again, with a closed-shell element standing in for the centre, for the outer waters of [Zr(OH)₄(H₂O)₂], and for the outer waters of [ZrF(OH)₃(H₂O)₂]. DFT relaxed both results with the real element, and the second was taken if it was clearly lower or a new form.", "energies": "Final energies are single points by PySCF, in the def2-TZVPD basis with density fitting, in SMD's continuum of water at 25 °C, with SMD18's radii for Br and I and at least 2 Å for each metal. Elements past Kr have def2's scalar-relativistic core potentials, and there is no other relativity, no spin–orbit coupling and no counterpoise correction. The second continuum is C-PCM, with 1.2 times the van der Waals radii (1.32 Å for H, and at least 2.4 Å for metals) and no surface tensions. The values in a vacuum are on the same structures. There most ions with two or more negative charges don't bind their last electrons, which only the basis holds in. CCSD(T) is a composite estimate of its basis limit in a vacuum, with ωB97M-V's solvation energy added: Hartree–Fock in quadruple zeta, MP2's correlation extrapolated from triple and quadruple zeta (both by PySCF), and Psi4's DLPNO-CCSD(T) less its local MP2 in triple zeta, with its normal cut-offs, but for a tight one on pairs and looser ones on triples. The bases are jun-cc-pV(n+d)Z for H, B to F and Al to Cl, cc-pwCVnZ for the d block, and aug-cc-pwCVnZ less its highest diffuse shell for the heavier p block, with core potentials from Cu on. The d block's outer cores and the heavier p block's d shells are correlated, and other cores are frozen. On 14 small reactions of ours, the local approximation was 0.014 eV (0.6% of their mean size) from canonical CCSD(T) on average, and at most 0.04 eV (3%), and bound every complex a little too weakly. ", "water": "With outer waters, a water molecule's chemical potential is the step from (H₂O)₁₂ to (H₂O)₁₃, by the means of about 16 searches of each. Without them, it's that of one molecule in the continuum, at 55.34 mol/L.", "properties": "Charges, spins and Wiberg's bond orders are of ωB97M-V's orbitals in SMD, in intrinsic atomic orbitals that are built on the free atoms' Hartree–Fock orbitals. The frontier levels are that calculation's too, where the lowest empty one is often a diffuse state, and the dipole is about the centre of mass.", "tests": "Of 464 species that were searched again with twice the starts, 13 came out over 14 kJ/mol lower with outer waters, which is 2.5 powers of ten in a constant, and 13 as much higher. The largest fall was 25 kJ/mol. Of 925 searches of outer waters on ions that had several, 1 ended over 25 kJ/mol above their middle one, or the lower of two. Such a stray is left out, but wouldn't be noticed in a complex with a ligand, which nearly always has only one. In 189 reactions with no outer waters, ωB97M-V/def2-QZVPPD was 2.9 kJ/mol from the main method on average (4.2% of their free energies' mean size). In 189 reactions with no outer waters, ωB97M-V by Psi4 was 0.9 kJ/mol from the main method on average (1.3% of their free energies' mean size).", "runs": "The runs below include those on rival forms, whose warnings needn't apply to the forms that are used."}, "results": [{"model": "with 12 outer waters", "equation": "[Zr(OH)₄(H₂O)₂] + HF ⇌ [ZrF(OH)₃(H₂O)₂] + H₂O", "known_error": "We found too few measured constants of this sort to check it. As a rough guide, this is the check of our binding constants. Against 553 binding constants that were measured, or follow from measured constants, ωB97M-V's values with 12 outer waters were 2.5 powers of ten off on average (50% of their mean size), with a mean error of +1.8.", "scatter": "Independent searches of one solute's outer waters scatter by about 6 kJ/mol, which here is a standard deviation of about 1.3 in the value.", "log₁₀ K of exchange": {"ωB97M-V": 6.6, "PBE0-D3(BJ)": 5.4, "r²SCAN-D4": 5.0, "CCSD(T)": 6.4}, "agreement": "The 4 methods agree in sign, and span 1.6, or 24% of ωB97M-V's value. They share the structures and the model of the water, whose errors aren't in that spread."}, {"model": "with no outer waters", "equation": "[Zr(OH)₄(H₂O)₂] + HF ⇌ [ZrF(OH)₃(H₂O)₂] + H₂O", "known_error": "We found too few measured constants of this sort to check it. As a rough guide, this is the check of our binding constants. Against 553 binding constants that were measured, or follow from measured constants, ωB97M-V's values with no outer waters were 9.3 powers of ten off on average (185% of their mean size), with a mean error of +9.3.", "log₁₀ K of exchange": {"ωB97M-V": 11.6, "PBE0-D3(BJ)": 11.6, "r²SCAN-D4": 12.1, "LC-ωPBE-D3(BJ)": 12.2, "CCSD(T)": 11.4}, "agreement": "The 5 methods agree in sign, and span 0.8, or 7% of ωB97M-V's value. They share the structures and the model of the water, whose errors aren't in that spread.", "in_another_continuum": {"ωB97M-V in C-PCM": 11.3}}], "free_energy's_parts_kJ_per_mol": {"ωB97M-V energy in a vacuum": -45.3, "ωB97M-V SMD solvation": -34.7, "B3LYP-D4 nuclear motion, with spin and symmetry": 13.8, "total with no outer waters": -66.2, "ωB97M-V change to the model with outer waters": 28.6, "total with 12 outer waters": -37.6}, "species": [{"species": "[Zr(OH)₄(H₂O)₂]", "spin": "singlet", "coordination_number": 6, "shape": "distorted octahedral", "opposite_each_other": ["H₂O and OH", "H₂O and OH", "OH and OH"], "bonds_to_the_centre": [{"donor": "OH", "B3LYP-D4_lengths_Å": [2.015, 2.015, 2.033, 2.061], "ωB97M-V_bond_orders": [0.83, 0.83, 0.79, 0.7]}, {"donor": "H₂O", "B3LYP-D4_lengths_Å": [2.362, 2.386], "ωB97M-V_bond_orders": [0.27, 0.25]}], "ωB97M-V_charges_e": {"Zr": 1.71, "H₂O, on average": 0.15, "OH, on average": -0.51}, "most_positive_proton": {"on": "O", "ωB97M-V_charge_e": 0.434, "B3LYP-D4_bond_length_Å": 0.97}, "ωB97M-V_levels_eV": {"highest filled": -10.62, "lowest empty": 0.563}, "ωB97M-V_dipole_D": 12.21, "ωB97M-V_SMD_solvation_energy_kJ_per_mol": -176.8, "CCSD_T1_diagnostic": 0.0161, "B3LYP-D4_zero_point_energy_kJ_per_mol": 250.1, "symmetry_number": 2, "searched": {"relaxations by the learned potential": 264, "constitutions ranked by DFT": 14, "forms that DFT began to relax": 6}, "other_forms": [{"form": "[Zr(OH)₄(H₂O)]", "spin": "singlet", "shape": "trigonal bipyramidal", "donors": {"OH": 4, "H₂O": 1}, "free_energy_above_it_with_no_outer_waters_kJ_per_mol": {"ωB97M-V": 7.4, "PBE0-D3(BJ)": 0.7, "r²SCAN-D4": 7.3, "LC-ωPBE-D3(BJ)": 3.1}}, {"form": "[Zr(OH)₄(H₂O)₃]", "spin": "singlet", "shape": "capped octahedral", "donors": {"H₂O": 3, "OH": 4}, "free_energy_above_it_with_no_outer_waters_kJ_per_mol": {"ωB97M-V": 27.1, "PBE0-D3(BJ)": 32.0, "r²SCAN-D4": 24.3, "LC-ωPBE-D3(BJ)": 34.2}}], "its_clusters_with_outer_waters": [{"hydrogen_bonds_given_to_the_outer_waters": 7, "hydrogen_bonds_taken_from_them": 5, "ωB97M-V_charge_on_them_e": 0.01, "B3LYP-D4_bonds_to_the_centre_Å": {"OH": [2.018, 2.043, 2.054, 2.1], "H₂O": [2.294, 2.315]}, "ωB97M-V_chemical_potential_less_that_with_no_outer_waters_kJ_per_mol": -18.4}, {"hydrogen_bonds_given_to_the_outer_waters": 7, "hydrogen_bonds_taken_from_them": 4, "ωB97M-V_charge_on_them_e": 0.1, "B3LYP-D4_bonds_to_the_centre_Å": {"OH": [2.018, 2.028, 2.04, 2.074], "H₂O": [2.307, 2.366]}, "ωB97M-V_chemical_potential_less_that_with_no_outer_waters_kJ_per_mol": -4.7}, {"hydrogen_bonds_given_to_the_outer_waters": 8, "hydrogen_bonds_taken_from_them": 7, "ωB97M-V_charge_on_them_e": -0.05, "B3LYP-D4_bonds_to_the_centre_Å": {"OH": [2.003, 2.031, 2.077, 2.115], "H₂O": [2.304, 2.339]}, "ωB97M-V_chemical_potential_less_that_with_no_outer_waters_kJ_per_mol": -9.5}]}, {"species": "HF", "spin": "singlet", "most_positive_proton": {"on": "F", "ωB97M-V_charge_e": 0.511, "B3LYP-D4_bond_length_Å": 0.936}, "ωB97M-V_most_negative_donor's_charge_e": -0.51, "ωB97M-V_levels_eV": {"highest filled": -14.327, "lowest empty": 2.126}, "ωB97M-V_dipole_D": 2.17, "ωB97M-V_SMD_solvation_energy_kJ_per_mol": -17.9, "CCSD_T1_diagnostic": 0.01, "B3LYP-D4_zero_point_energy_kJ_per_mol": 23.4, "symmetry_number": 1, "searched": {"relaxations by the learned potential": 88, "constitutions ranked by DFT": 1, "forms that DFT began to relax": 1}, "its_clusters_with_outer_waters": [{"hydrogen_bonds_given_to_the_outer_waters": 1, "hydrogen_bonds_taken_from_them": 2, "ωB97M-V_charge_on_them_e": 0.17, "ωB97M-V_chemical_potential_less_that_with_no_outer_waters_kJ_per_mol": -12.1}, {"hydrogen_bonds_given_to_the_outer_waters": 1, "hydrogen_bonds_taken_from_them": 1, "ωB97M-V_charge_on_them_e": 0.16, "ωB97M-V_chemical_potential_less_that_with_no_outer_waters_kJ_per_mol": -9.1}, {"hydrogen_bonds_given_to_the_outer_waters": 1, "hydrogen_bonds_taken_from_them": 2, "ωB97M-V_charge_on_them_e": 0.17, "ωB97M-V_chemical_potential_less_that_with_no_outer_waters_kJ_per_mol": -8.6}]}, {"species": "[ZrF(OH)₃(H₂O)₂]", "spin": "singlet", "coordination_number": 6, "shape": "distorted octahedral", "opposite_each_other": ["F and H₂O", "H₂O and OH", "OH and OH"], "bonds_to_the_centre": [{"donor": "F", "B3LYP-D4_lengths_Å": [1.998], "ωB97M-V_bond_orders": [0.66]}, {"donor": "OH", "B3LYP-D4_lengths_Å": [2.009, 2.02, 2.02], "ωB97M-V_bond_orders": [0.84, 0.8, 0.8]}, {"donor": "H₂O", "B3LYP-D4_lengths_Å": [2.335, 2.373], "ωB97M-V_bond_orders": [0.29, 0.26]}], "ωB97M-V_charges_e": {"Zr": 1.74, "F": -0.59, "H₂O, on average": 0.16, "OH, on average": -0.49}, "most_positive_proton": {"on": "O", "ωB97M-V_charge_e": 0.436, "B3LYP-D4_bond_length_Å": 0.971}, "ωB97M-V_levels_eV": {"highest filled": -10.844, "lowest empty": 0.544}, "ωB97M-V_dipole_D": 15.3, "ωB97M-V_SMD_solvation_energy_kJ_per_mol": -198.6, "CCSD_T1_diagnostic": 0.0163, "B3LYP-D4_zero_point_energy_kJ_per_mol": 224.6, "symmetry_number": 1, "searched": {"relaxations by the learned potential": 264, "constitutions ranked by DFT": 16, "forms that DFT began to relax": 7}, "other_forms": [{"form": "[ZrF(OH)₃(H₂O)₃]", "spin": "singlet", "shape": "pentagonal bipyramidal", "donors": {"F": 1, "OH": 3, "H₂O": 3}, "free_energy_above_it_with_no_outer_waters_kJ_per_mol": {"ωB97M-V": 28.7, "PBE0-D3(BJ)": 35.3, "r²SCAN-D4": 27.2, "LC-ωPBE-D3(BJ)": 35.6}}, {"form": "[ZrF(OH)₃(H₂O)]", "spin": "singlet", "shape": "trigonal bipyramidal", "donors": {"F": 1, "OH": 3, "H₂O": 1}, "free_energy_above_it_with_no_outer_waters_kJ_per_mol": {"ωB97M-V": 15.9, "PBE0-D3(BJ)": 8.9, "r²SCAN-D4": 16.3, "LC-ωPBE-D3(BJ)": 11.5}}], "B3LYP-D4_harmonic_wavenumbers_cm⁻¹": "77 92 105 126 149 156 162 163 171 182 198 212 215 233 246 258 280 310 370 384 421 490 509 510 542 559 596 1562 1562 3756 3759 3825 3836 3838 3843 3844", "B3LYP-D4_atoms_Å": "Zr 0.000 0.000 0.000; F 1.102 -1.536 0.648; O -1.451 1.787 -0.389; O -1.707 -1.029 -0.333; O 1.104 1.493 0.795; O -0.922 0.039 2.187; O 0.731 0.079 -1.870; H -2.409 1.631 -0.375; H -0.752 0.800 2.764; H 0.871 2.219 1.388; H 0.409 -0.446 -2.616; H -2.616 -0.892 -0.035; H -1.852 -0.202 2.319; H -1.303 2.630 0.069", "forms_compared_with_outer_waters": {"about": "Each is from its own search, and as DFT left it. Their free energies are by ωB97M-V and the learned potential's vibrations, and are unsure by about 10 kJ/mol. ", "forms": [{"form": "[ZrF(OH)₃(H₂O)₂]", "spin": "singlet", "shape": "octahedral", "donors": {"F": 1, "H₂O": 2, "OH": 3}, "free_energy_kJ_per_mol": 0}, {"form": "[ZrF(OH)₃(H₂O)₃]", "spin": "singlet", "shape": "capped trigonal prismatic", "donors": {"F": 1, "H₂O": 3, "OH": 3}, "free_energy_kJ_per_mol": 3}]}, "its_clusters_with_outer_waters": [{"hydrogen_bonds_given_to_the_outer_waters": 6, "hydrogen_bonds_taken_from_them": 6, "ωB97M-V_charge_on_them_e": 0.02, "B3LYP-D4_bonds_to_the_centre_Å": {"F": [2.027], "OH": [1.993, 2.05, 2.053], "H₂O": [2.296, 2.342]}, "ωB97M-V_chemical_potential_less_that_with_no_outer_waters_kJ_per_mol": -1.3}], "the_first_cluster's_B3LYP-D4_atoms_Å": "Zr 0.000 0.000 0.000; F 0.437 -1.977 0.086; O -0.576 2.186 0.406; O -1.998 -0.400 -0.225; O 1.837 0.423 0.812; O -0.658 -0.047 2.247; O 0.370 0.413 -1.914; H -0.893 2.745 -0.356; H -0.069 0.450 2.871; H 2.224 0.003 1.611; H -0.305 0.416 -2.633; H -2.634 -0.693 0.441; H -1.536 0.375 2.348; H 0.165 2.673 0.862; O 2.719 -0.709 3.233; H 2.173 -1.516 3.087; H 2.125 -0.061 3.661; O 1.673 2.998 1.600; H 2.129 3.550 0.926; H 1.887 2.067 1.324; O -1.607 3.486 -1.690; H -2.282 2.761 -1.806; H -2.106 4.288 -1.474; O -4.976 2.171 0.293; H -4.251 2.090 0.959; H -5.219 3.109 0.300; O 2.825 4.012 -0.707; H 3.212 4.843 -1.020; H 2.157 3.741 -1.394; O -3.296 1.382 -1.775; H -2.814 0.715 -1.212; H -4.016 1.701 -1.183; O -1.611 0.540 -3.868; H -2.335 0.912 -3.326; H -1.396 1.235 -4.509; O 3.943 1.375 -0.708; H 3.203 0.977 -0.189; H 3.711 2.324 -0.740; O 1.281 -2.968 2.487; H 0.490 -3.157 3.014; H 0.937 -2.662 1.619; O 1.048 3.037 -2.502; H 0.959 2.077 -2.286; H 0.145 3.372 -2.327; O -2.817 1.821 2.025; H -2.056 2.110 1.471; H -2.829 2.430 2.780; O 0.955 1.427 3.887; H 1.222 2.196 3.345; H 0.583 1.791 4.705"}], "run_times": ["a search by a learned potential (OrbMol-v2, with a cheap continuum), with single points by B3LYP-D4 in C-PCM water in PySCF, 4 runs (2 to 21 atoms): 18 to 189 s each on 8 vCPUs (AMD EPYC, Intel Xeon).", "relaxation of the likeliest forms by B3LYP-D4 in C-PCM water, in PySCF, 3 runs (17 to 20 atoms): 133 to 344 s each on 8 vCPUs (AMD EPYC, Intel Xeon).", "a search by a learned potential (OrbMol-v2, with a cheap continuum), with single points and forces by B3LYP-D4 in C-PCM water in PySCF, 2 runs (20 to 21 atoms): 198 to 259 s each on 8 vCPUs (AMD EPYC, Intel Xeon).", "relaxation of the likeliest forms by B3LYP-D4 in C-PCM water, in PySCF, 2 runs (2 to 3 atoms): 16 to 17 s each on 4 vCPUs (AMD EPYC).", "vibrations by B3LYP-D4 in C-PCM water, in PySCF, 4 runs (2 to 12 atoms): 5 to 289 s each on 4 vCPUs (AMD EPYC).", "def2-TZVPD single points in PySCF, in four functionals in SMD water, and in ωB97M-V also in C-PCM and a vacuum, 10 runs (2 to 18 atoms): 9 to 477 s each on 4 vCPUs (AMD EPYC).", "vibrations by B3LYP-D4 in C-PCM water, in PySCF, 4 runs (14 to 18 atoms): 187 to 278 s each on 16 vCPUs (AMD EPYC, Intel Xeon).", "a search for forms with more bound waters by a learned potential (OrbMol-v2, with a cheap continuum), with single points by B3LYP-D4 in C-PCM water in PySCF, 2 runs (20 to 21 atoms): 73 to 81 s each on 8 vCPUs (Intel Xeon).", "a search of outer waters by a learned potential (OrbMol-v2, with a cheap continuum), 8 runs (38 to 56 atoms): 374 to 1,176 s each on 32 vCPUs (AMD EPYC, Intel Xeon).", "relaxation with outer waters by B3LYP-D4 in C-PCM water, in PySCF, 13 runs (38 to 56 atoms): 313 to 1,851 s each on 16 vCPUs (AMD EPYC, Intel Xeon).", "a search of outer waters by a learned potential (OrbMol-v2, with a cheap continuum), with a closed-shell stand-in for the centre, 5 runs (50 to 56 atoms): 639 to 1,561 s each on 32 vCPUs (AMD EPYC, Intel Xeon).", "vibrations with outer waters by B3LYP-D4 in C-PCM water, in PySCF, 11 runs (38 to 51 atoms): 856 to 1,721 s each on 32 vCPUs (AMD EPYC, Intel Xeon).", "def2-TZVPD single points in PySCF, in three functionals in SMD water, 4 runs (50 to 51 atoms): 867 to 1,027 s each on 16 vCPUs (AMD EPYC, Intel Xeon).", "def2-TZVPD single points in PySCF, in three functionals in SMD water, 3 runs (38 atoms): 551 to 857 s each on 8 vCPUs (AMD EPYC, Intel Xeon).", "def2-TZVPD single points in PySCF, in three functionals in SMD water (56 atoms): 814 s on 32 vCPUs (AMD EPYC)."]}